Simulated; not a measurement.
{"film": "amorphous InGaZnO₄", "defect": "one added H", "method": "Plane-wave PAW DFT in VASP 6.6.1, with the potentials In_d, Ga_d_GW, Zn, O and H, at 450 eV, in a periodic amorphous cell of about 72 metal atoms, made self-consistent at the one k-point (¼, ¼, ¼). Each run begins with a rough one in PBEsol, which in a charged cell gives a BRMIX warning, as it starts from neutral atoms. Every run is a single point at a structure that r²SCAN relaxed in our DFT code, in a cell that a learned potential had quenched. A defect's structure is a minimum from a search about one site. It needn't be the lowest there, nor its charge the stable one. The cell has one defect for about 100 O, and a uniform background cancels any charge. Its O are matched to the perfect film's by the least movement, which also names any vacant site, and a distance from the defect is from the nearest of that site and its H. r²SCAN and LAK are meta-GGAs, and HSE06 is a screened hybrid. A shift is a core electron's binding energy, as XPS sees it, less its element's mean in the perfect cell. An initial-state shift has no hole, and is that of the depth of r²SCAN's 1s level, for the metals too. A shift with the hole comes from the cost in total energy of taking an electron from one atom's O 1s, In 3d, Ga 2p or Zn 2p shell and out of the cell, while the valence electrons relax, without spin, and the atoms and the other core electrons are held. That cost less the 1s level's depth is set against its mean over eight O, or two atoms of that metal, drawn at random from the perfect cell, and the difference is added to the initial-state shift. A defect's cell is aligned with the perfect one on the levels of the half of the atoms that lie furthest from the defect. The atoms described are any hydroxyl's O, the nearest metal to any H on metal and, where electrons are trapped, the nearby metal or pair of metals whose spheres gain most s electrons in r²SCAN. Beside an H, those must also match the metals that hold the electrons in our DFT code. If that leaves no O or no metal, the most changed one is added, which is that within 4 Å whose 1s level the defect moves most, up or down. In, Ga and Zn count as bonded to O within 2.65, 2.35 and 2.5 Å, and to H within 2.45, 2.2 and 2.25, and H to O within 1.3.", "film's_making": "The film is modelled by 8 cubic, periodic and stoichiometric cells of 168 atoms, with no surface and no hydrogen of their own. A learned potential cooled each from a melt, at 10 K/ps from 1,900 to 700 K, at no pressure. r²SCAN relaxed the cells to zero pressure, though a cube keeps a shear stress of about 1 GPa, and aged them: it put a vacancy (neutral, and +2) or a proton at each O, or a hydride beside each metal atom, relaxed, undid that and relaxed again, and kept any form that was over 0.04 eV lower with no O–O or metal–metal bond. A wider search can still find lower ones. A sputtered or ALD film isn't made so, and its structure may differ.", "known_errors": "An initial-state shift can have the wrong sign beside a defect: in our first 450 or so defects, r²SCAN's hole added 0.4 to 1.0 eV at a hydroxyl, and took 0.3 to 1.0 eV from a metal with trapped electrons, 0.2 ± 0.1 from a hydride's metal and 0.1 ± 0.2 from an O beside a vacancy. Beside a charged defect that was alone, with no free carriers, the shifts would be roughly 0.2 eV higher for each positive charge and lower for each negative one, which can be 100% of them, and that isn't added. The few drawn atoms leave the zero of the shifts with a hole unsure by about 0.04 eV, or 8% of a shift of 0.5 eV. In five defects' cells, a cutoff of 600 eV or four k-points moved r²SCAN's shifts by at most 0.01 eV, or 2% of their mean size. Between gases, such shifts were within about 5% of those of PySCF with all electrons, though each metal had only two or three gases. No larger cell was tried, and no second code has repeated a film.", "lab_check": "Against hydroxyls' measured O 1s shifts in eight crystalline hydroxides and oxyhydroxides, r²SCAN's were 14% (0.16 eV) off on average, mostly too small, which passes our bar of 25%. LAK's and HSE06's were 12% off. In amorphous InGaZnO₄, ZnGa₂O₄ and ZnAl₂O₄, seven separations of O 1s from a metal's line, less the same in that metal's own oxide, were 92% (0.23 eV) off in r²SCAN, which misses that bar, though the sources themselves scatter by 0.1 to 0.3 eV. The shifts of metal–metal bonds in GaSe and InSe had the right sign and were 33% too small, but are too few for a test. No shift at a vacancy or a hydride was checked.", "series": "XPS shifts: added H atoms in amorphous InGaZnO₄", "cell": {"name": "cell 1, site 157", "atoms_with_no_defect": "In24 Ga24 Zn24 O96", "side_Å": 12.93, "film's_density_g/cm³": 5.84}, "charge": "−1", "hydrogen_is": "H on metal", "atoms_within_4_Å_of_the_defect_or_described_below,_by_their_numbers_in_this_cell,_xyz_in_Å": "H 168: 0.00 0.00 0.00; Zn 64: -0.84 0.67 -1.16; Zn 67: 0.53 -1.64 0.27; O 136: 1.70 -0.91 1.57; O 148: -1.19 -0.04 2.35; O 146: 0.24 2.26 -1.53; O 82: -1.01 -2.48 -0.62; O 95: -0.53 -0.71 -2.69; Zn 49: 2.02 1.43 -1.76; O 145: 2.35 2.02 0.11; Ga 44: 0.50 -0.59 3.02; O 157: -2.56 1.55 -1.00; Zn 60: 0.64 3.14 0.20; O 128: 1.91 -2.61 -0.85; Zn 54: -1.46 1.90 2.47; In 13: 1.44 -1.62 -2.71; O 102: 2.83 -0.30 -1.99; In 8: 2.94 0.82 1.86; Ga 38: -1.65 -2.20 -2.33; O 100: 1.33 1.04 3.34; O 124: -0.79 3.43 1.50; Ga 26: -2.72 -1.04 2.54; O 99: -3.63 -1.06 0.95", "about_this_form": ["This form came from a search for H on metal, which usually isn't the lowest at this charge: in r²SCAN a hydroxyl beside a metal–metal bond is often lower."], "atoms": [{"line": "O 1s of atom 95", "is": "the most changed O within 4 Å", "neighbours_(and_how_many_O_each_metal_has)": "Ga at 1.89 Å (4 O), Zn at 2.06 Å (4 O), Zn at 2.08 Å (3 O), In at 2.17 Å (5 O)", "from_the_defect_Å": 2.83, "in_the_perfect_film": "Ga at 1.90 Å (4 O), Zn at 1.93 Å (3 O), Zn at 2.14 Å (4 O), In at 2.19 Å (5 O)", "moved_from_there_Å": 0.07, "initial-state_shift_in_r²SCAN_eV": 0.39, "of_which_the_change_from_the_perfect_film_eV": -0.51, "shift_with_the_hole_eV": {"r²SCAN": 0.29, "LAK": 0.29, "HSE06": 0.3}}, {"line": "Zn 2p of atom 64", "is": "the nearest metal to an H on metal", "neighbours": "O at 1.94, 1.96 and 2.08 Å; H at 1.58 Å; nearest metal Zn at 3.02 Å", "from_the_defect_Å": 1.58, "in_the_perfect_film": "O at 1.89, 1.89 and 1.93 Å; nearest metal Ga at 2.88 Å", "moved_from_there_Å": 0.32, "initial-state_shift_in_r²SCAN_eV": 0.17, "of_which_the_change_from_the_perfect_film_eV": -0.64, "shift_with_the_hole_eV": {"r²SCAN": -0.23, "LAK": -0.3, "HSE06": -0.3}}], "other_atoms_within_4_Å": {"columns": "the atom (and its neighbours), its distance from the defect in Å, its initial-state shift in r²SCAN, and the change in that from the perfect film, in eV", "rows": ["Zn 67 (4 O and 1 H, was 4 O) 1.74 0.14 0.08", "O 136 (InGaZn) 2.48 -0.88 -0.15", "O 148 (Ga2Zn) 2.63 0.20 -0.01", "O 146 (Zn4) 2.74 -0.66 -0.41", "O 82 (InGaZn) 2.74 -0.55 -0.36", "Zn 49 (4 O) 3.04 -0.40 -0.04", "O 145 (In2Zn2) 3.10 -0.38 0.00", "Ga 44 (5 O) 3.12 -0.41 0.02", "O 157 (GaZn2) 3.16 -0.26 -0.22", "Zn 60 (4 O) 3.21 -0.10 -0.11", "O 128 (In3Zn) 3.35 -0.05 -0.15", "Zn 54 (4 O) 3.44 0.32 0.06", "In 13 (5 O) 3.47 -0.29 -0.13", "O 102 (In2Zn) 3.47 -0.58 -0.08", "In 8 (6 O) 3.57 -0.55 0.04", "Ga 38 (4 O) 3.61 -0.15 -0.20", "O 100 (In2Ga) 3.75 -0.55 0.03", "O 124 (InZn3) 3.82 0.20 -0.01", "Ga 26 (4 O) 3.86 0.16 0.01", "O 99 (Ga2Zn) 3.89 0.17 0.07"]}, "initial-state_shifts_in_r²SCAN_of_the_cell's_96_O": {"mean_change_from_the_perfect_film_of_the_12_within_4_Å_eV": -0.15, "greatest_eV": {"here": 0.79, "at_the_same_sites_in_the_perfect_film": 0.9}, "number_over_+0.8_eV": {"here": 0, "at_the_same_sites_in_the_perfect_film": 1}}, "rough_addition_to_the_shifts_beside_the_defect_if_it_were_alone,_with_no_background_or_free_carriers,_as_a_point_charge_in_the_film's_calculated_static_permittivity_eV": -0.2, "mean_seconds_for_one_hole_on_16_vCPUs,_with_the_last_two_starting_from_r²SCAN's_orbitals": {"the start in PBEsol": 272, "r²SCAN": 475, "LAK": 480, "HSE06": 2937}, "run_times": ["r²SCAN ground state, with core levels and field gradients, in VASP, 2 runs (168 to 169 atoms): 577 to 820 s each on 16 vCPUs (AMD EPYC).", "single points with a core hole in r²SCAN, then LAK, then HSE06, in VASP, 2 runs (169 atoms): 3,595 to 4,738 s each on 16 vCPUs (AMD EPYC).", "LAK ground state, with core levels and field gradients, in VASP (169 atoms): 1,094 s on 16 vCPUs (AMD EPYC).", "HSE06 ground state, with core levels and field gradients, in VASP (169 atoms): 3,804 s on 16 vCPUs (AMD EPYC)."]}